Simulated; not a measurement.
{"formula": "KSc5Se8", "space_group": "C2/m", "property": "spin–orbit splittings at the band edges", "method": {"name": "r²SCAN with spin–orbit coupling", "program": "dft", "known_error": "In our tests on 11 semiconductors with no atom heavier than tellurium, r²SCAN's split-off energies were typically 5% under the measured ones (in Carrier and Wei, arXiv:cond-mat/0403409), while its gaps are usually too narrow, and its spin splittings have had only one test against measurement (Sakano et al., arXiv:1205.3005)."}, "notes": ["The bands, and so the gap, were made self-consistent with spin–orbit coupling, with no atom moved.", "The crystal has an inversion, which with time reversal keeps every level twofold, so no band's spins are split.", "Coordinates of k are in the reciprocal axes of the conventional cell.", "The remaining notes are on the crystal's structure and ground state.", "The gap in r²SCAN+rVV10 is typically 20 to 30% too narrow, by our tests."], "structure": {"cell": {"a": 19.856, "b": 3.87, "c": 9.479, "beta": 104.59}, "sites": [["K", "2a", 0, 0, 0], ["Sc", "2d", 0, 0.5, 0.5], ["Sc", "4i", 0.1551, 0, 0.4623], ["Sc", "4i", 0.2044, 0, 0.8438], ["Se", "4i", 0.0768, 0, 0.6563], ["Se", "4i", 0.2659, 0, 0.347], ["Se", "4i", 0.3339, 0, 0.0042], ["Se", "4i", 0.4183, 0, 0.6914]], "relaxed_in": "r²SCAN+rVV10", "starting_structure": "a calculated one from the Alexandria database"}, "values": {"r²SCAN_gap_without_the_coupling_eV": 1.37, "r²SCAN_gap_with_the_coupling_eV": 1.27, "valence_top_at": "Γ", "conduction_bottom_at": "zone-boundary point k = (1, 0, 0)", "valence_split_off_energy_eV": 0.38, "valence_spin_splitting_meV": 0, "valence_spin_splitting_coefficient_α_eV_Å": 0, "conduction_spin_splitting_meV": 0, "conduction_spin_splitting_coefficient_α_eV_Å": 0}, "ground_state": {"method": "r²SCAN+rVV10", "program": "dft", "energy_above_hull_meV_per_atom": 5, "magnetic_order": "none"}, "notes_on_the_results": {"notes": ["Without the coupling, the valence edge at Γ has three levels within 166 meV. With it, the second pair of levels there lies 104 meV lower than the first, and the third 454 meV lower. That fits one threefold level which the crystal field has split, with a split-off energy of 383 meV, though the levels' orbitals weren't examined.", "Without the coupling, the conduction edge isn't a threefold level that lies clear of the other bands, so it gets no split-off energy."]}, "run_times": {"this_property": ["r²SCAN single point (14 atoms, 24 k-points): 15 s on 4 vCPUs (Intel Xeon).", "r²SCAN single point (14 atoms, 120 k-points): 14 s on 16 vCPUs (Intel Xeon).", "r²SCAN single point with band energies (14 atoms, 24 k-points, bands at 60 k-points): 10 s on 16 vCPUs (Intel Xeon).", "r²SCAN single point with band energies, 2 runs (14 atoms, 24 k-points): 14 s (bands at 11 k-points) and 17 s (bands at 18 k-points) on 4 vCPUs (Intel Xeon).", "r²SCAN+SOC single point with band energies (14 atoms, 24 k-points, with a search for the band edges over many further k-points): 13 s on 16 vCPUs (AMD EPYC).", "Together these used 13 vCPU-minutes."]}}